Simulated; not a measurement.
{"formula": "Y5Cu2Sb", "space_group": "I4/mcm", "property": "Bader charges", "method": {"name": "r²SCAN, with Bader's analysis of the density", "program": "our DFT code", "known_error": "In our tests on over 100 crystals, our DFT code's and VASP's mean charges of an element differed by 0.01 e in the median, and by about 0.3 e at most, in perchlorates, where our DFT code's match a calculation with all the electrons."}, "notes": ["Sites are numbered by element in the order of the structure's list, and are given only where an element's atoms differ by 0.05 e or more.", "A Bader charge is not an oxidation state: in a salt it's usually smaller, and in an alloy it also counts how the atoms share the space.", "Our own script averages the atoms' charges, and gives any maximum of the density on a bond between two like atoms of a non-metal or metalloid to those atoms.", "Electrons between the atoms, as in an electride, count as an atom's unless the density has a maximum there.", "The values leave out spin–orbit coupling."], "structure": {"cell": {"a": 7.904, "c": 12.945}, "sites": [["Y", "4c", 0, 0, 0], ["Y", "16l", 0.1555, 0.6555, 0.1409], ["Cu", "8h", 0.3701, 0.8701, 0], ["Sb", "4a", 0, 0, 0.25]], "relaxed_in": "r²SCAN", "starting_structure": "a calculated one, made by putting other elements into a structure from the Materials Project or the Crystallography Open Database and relaxing it with the learned potential PET-OMat"}, "values": {"mean_charges_e": {"Y": 1.33, "Cu": -2.08, "Sb": -2.24}, "charges_of_unlike_sites_e": {"Y1": 1.4, "Y2": 1.32}, "mean_basin_volumes_Å3": {"Y": 19.5, "Cu": 29.7, "Sb": 42.7}, "electrons_outside_the_atoms_per_formula_unit": 0.28}, "ground_state": {"method": "r²SCAN", "program": "our DFT code", "energy_above_hull_meV_per_atom": 1, "magnetic_order": "none"}, "notes_on_the_results": {"notes": ["The density has maxima away from the nuclei, whose 0.28 electrons per formula unit belong to no atom."]}, "run_times": {"this_property": ["Our DFT code, r²SCAN single point with Bader charges (16 atoms, 245 k-points): 33 s on 4 vCPUs (AMD EPYC)."]}}